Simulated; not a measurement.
{"formula": "Gd2TiO5", "space_group": "Pnma", "property": "infrared spectrum", "method": {"name": "PBEsol, from the harmonic vibrations at Γ and the Born charges", "program": "dft", "known_error": "In our tests of r²SCAN on 200 measured infrared and Raman lines of 41 crystals, half of the frequencies were within 1.6% and nine in ten within 7%, soft ones worst, but no intensity was compared with a measurement; none of those tests was in PBEsol."}, "notes": ["By symmetry, the optical modes are 16Ag + 8B1g + 16B2g + 8B3g, seen in Raman spectra alone; 15B1u + 7B2u + 15B3u, seen in infrared spectra alone; and 8Au, seen in neither.", "The lines are at their harmonic, transverse frequencies. Stability away from Γ wasn't calculated. Only some are described one by one, mostly the strongest. Intensities are areas, averaged over directions and for a mole of the formula as it's written. A relative one has the largest as 100, and is null where symmetry forbids the line. Brackets give the direction of the field that is absorbed. Only the main shares of the kinetic energy are given. A line with no motion named may still stretch bonds.", "The remaining notes are on the crystal's structure and ground state.", "In a wide-gap oxide of Ti, V, Nb, Ta, Mo or W, the gap in r²SCAN is typically 0 to 15% below the measured edge of absorption, by our tests.", "r²SCAN can choose the wrong magnetic order, or give one to a crystal that really has none."], "caution": "The crystal's structure or ground state is in some doubt; see the notes after the results.", "structure": {"cell": {"a": 10.485, "b": 3.744, "c": 11.337}, "sites": [["Gd", "4c", 0.1118, 0.25, 0.2222], ["Gd", "4c", 0.1368, 0.25, 0.5562], ["Ti", "4c", 0.1769, 0.25, 0.8792], ["O", "4c", 0.0121, 0.25, 0.8448], ["O", "4c", 0.224, 0.25, 0.0405], ["O", "4c", 0.26, 0.25, 0.73], ["O", "4c", 0.2653, 0.25, 0.3819], ["O", "4c", 0.4932, 0.25, 0.1046]], "relaxed_in": "r²SCAN", "starting_structure": "a calculated one from the Materials Project"}, "values": {"infrared_active_lines": 37, "strongest_line_cm-1": 314, "its_intensity_km_per_mol": 1630, "total_intensity_km_per_mol": 8392, "highest_polar_longitudinal_frequency_cm-1": 860, "lines": [{"frequency_cm-1": 70, "symmetry": "Ag", "relative_intensity": null, "raman_active": true, "kinetic_energy": "Gd 64%, Ti 19%, O 17%"}, {"frequency_cm-1": 225, "symmetry": "B3u (∥ a)", "relative_intensity": 28, "raman_active": false, "kinetic_energy": "O 47%, Gd 29%, Ti 24%"}, {"frequency_cm-1": 257, "symmetry": "B2u (∥ b)", "relative_intensity": 55, "raman_active": false, "kinetic_energy": "O 91%"}, {"frequency_cm-1": 302, "symmetry": "B1u (∥ c)", "relative_intensity": 28, "raman_active": false, "kinetic_energy": "O 88%"}, {"frequency_cm-1": 314, "symmetry": "B2u (∥ b)", "relative_intensity": 100, "raman_active": false, "kinetic_energy": "O 84%"}, {"frequency_cm-1": 438, "symmetry": "B1u (∥ c)", "relative_intensity": 29, "raman_active": false, "kinetic_energy": "O 66%, Ti 32%"}, {"frequency_cm-1": 550, "symmetry": "B1u (∥ c)", "relative_intensity": 63, "raman_active": false, "kinetic_energy": "O 79%, Ti 21%", "motion": "stretches Ti–O"}, {"frequency_cm-1": 605, "symmetry": "B3u (∥ a)", "relative_intensity": 36, "raman_active": false, "kinetic_energy": "O 76%, Ti 23%", "motion": "stretches Ti–O"}, {"frequency_cm-1": 802, "symmetry": "B3u (∥ a)", "relative_intensity": 38, "raman_active": false, "kinetic_energy": "O 77%, Ti 23%", "motion": "stretches Ti–O"}, {"frequency_cm-1": 838, "symmetry": "B1u (∥ c)", "relative_intensity": 3, "raman_active": false, "kinetic_energy": "O 76%, Ti 24%", "motion": "stretches Ti–O"}], "all_absorbing_lines_cm-1": [85, 96, 105, 110, 113, 135, 158, 164, 185, 193, 218, 225, 237, 257, 263, 280, 302, 309, 310, 314, 326, 341, 382, 383, 438, 445, 446, 473, 493, 522, 550, 578, 605, 673, 689, 802, 838], "their_relative_intensities": [0, 0, 0, 0, 1, 1, 2, 1, 6, 12, 0, 28, 11, 55, 1, 16, 28, 1, 0, 100, 0, 1, 13, 17, 29, 14, 8, 5, 0, 0, 63, 23, 36, 0, 2, 38, 3]}, "ground_state": {"method": "r²SCAN", "program": "dft", "energy_above_hull_meV_per_atom": 0, "magnetic_order": "antiferromagnetic", "kind_of_order_is_decided_in_this_method": false}, "notes_on_the_results": {"notes": ["Perturbation theory here doesn't take r²SCAN with spin, so the crystal was relaxed again in PBEsol. These results are for that crystal, and the structure that is given is the one from which it began. The new cell is 1.9% smaller, and its gap on the k-mesh is 3.22 eV.", "The Born charges, as means over directions and each element's atoms, are 4.03 for Gd, 4.54 for Ti and −2.52 for O.", "The remaining notes are on the crystal's structure and ground state.", "Learned potentials relaxed some other structures of this formula and put them higher, and DFT didn't calculate them, so one may still be lower.", "The magnetic order is undecided, since the lowest states are too close to rank with confidence.", "The gap depends on the order: in r²SCAN and on the same k-points, another state, with a net moment of 3.5 μB per formula unit, has a gap that is 0.05 eV narrower."]}, "run_times": {"this_property": ["PBEsol single point (32 atoms, 24 k-points, spin-polarised): 1.8 min on 4 vCPUs (AMD EPYC).", "PBEsol single point (32 atoms, 90 k-points, spin-polarised): 47 s on 16 vCPUs (AMD EPYC).", "PBEsol relaxation (32 atoms, 24 k-points, spin-polarised, 7 steps): 4.0 min on 16 vCPUs (Intel Xeon).", "PBEsol single point with band energies, 2 runs (32 atoms, 90 k-points, spin-polarised): 2.2 min (bands at 63 k-points) and 2.5 min (bands at 20 k-points) on 16 vCPUs.", "PBEsol DFPT Γ-point phonons, permittivity and Born charges with their ground state (32 atoms, 24 k-points, 128-point k-mesh for the field's response in a reduced basis, spin-polarised): 65 min on 16 vCPUs (AMD EPYC).", "Together these used 20 vCPU-hours."]}}